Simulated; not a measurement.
{"formula": "Ba4Se3", "space_group": "R-3m", "property": "orbital make-up of the electronic states", "method": {"name": "r²SCAN+rVV10, with Löwdin's projections of the states", "program": "our DFT code", "known_error": "In our tests on 61 crystals, our DFT code and VASP agreed within 0.05 eV on a centre and 1 point on a share nine times in ten, but another choice of orbitals often changes a share by 10 to 60% of itself, and typically moves a centre by 0.1 eV, or by 0.3 for an early metal's d and 0.7 for a metal's p."}, "notes": ["Our DFT code projects the states on free atoms' orbitals, made orthogonal by Löwdin's method, and our own script averages over energy, so counts and shares are approximate.", "A shell's centre is the mean energy of the middle 80% of its filled states, over all its element's atoms, and its marks are the means around their 10% and 90% points. Its count includes its share of the bonds, so a formally empty shell has one too.", "Energies are from the Fermi level, and states are counted down to −17 eV. A shell may have gaps between its marks, so its centre is a mean and needn't be a level. Weight in a distant band can pull a mark far out, and the centre too.", "Densities of states are of both spins, and are converged to about 5%, except beside narrow peaks and in dips. Those at the Fermi level are averaged over about 0.1 eV, so beside a steep edge they take in its tail.", "The rest of the states lies in shells that aren't named, such as most elements' outer s, or in no orbital, as between the atoms. Most metals' empty p shells aren't projected on, so their neighbours' counts and shares take in part of that weight.", "The empty d shell of Ba is projected on for the shares, and not for the counts.", "The d shell of Ba is wide enough to take in part of the neighbours' states, so its weight at the Fermi level can be too high.", "These states are calculated without spin–orbit coupling, which would split Ba 5p and Se 4p."], "structure": {"cell": {"a": 4.649, "c": 46.265}, "sites": [["Ba", "6c", 0, 0, 0.1231], ["Ba", "6c", 0, 0, 0.3742], ["Se", "3a", 0, 0, 0], ["Se", "6c", 0, 0, 0.2501]], "relaxed_in": "r²SCAN+rVV10", "starting_structure": "a calculated one from the Alexandria database"}, "values": {"filled_shells": {"Ba 5p": {"electrons_per_atom": 6.0, "centre_eV": -14.61, "lower_mark_eV": -15.2, "upper_mark_eV": -13.8}, "Se 4p": {"electrons_per_atom": 5.5, "centre_eV": -3.49, "lower_mark_eV": -4.1, "upper_mark_eV": -3.0}}, "states_at_the_fermi_level_per_eV_per_atom": 0.26, "mean_states_per_eV_per_atom_in_ranges_from_the_fermi_level": {"−1.5 to 0 eV": 0.19, "−0.3 to 0 eV": 0.26, "0 to 0.3 eV": 0.39, "0 to 1.5 eV": 0.68}, "shares_at_the_fermi_level_percent": {"Ba 5d": 84, "Se 4p": 3, "the rest": 13}, "states_at_the_fermi_level_per_eV_per_atom_of_its_element": {"Ba 5d": 0.39, "Se 4p": 0.02}}, "ground_state": {"method": "r²SCAN+rVV10", "program": "our DFT code", "energy_above_hull_meV_per_atom": null, "magnetic_order": "antiferromagnetic", "kind_of_order_is_decided_in_this_method": false}, "notes_on_the_results": {"notes": ["Within 1.5 eV of the Fermi level the density of states, per eV and atom and averaged over about 0.1 eV, is highest (0.99) at +0.65 eV. It stays above half of that from +0.33 to +1.18 eV. Unaveraged, it is under 0.002, as in a gap or a very light band, from about −2.79 to −1.29 eV.", "The remaining notes are on the crystal's structure and ground state.", "The magnetic order is undecided, since the lowest states are too close to rank with confidence. The spin density's absolute value adds up to 0.67 μB per formula unit, and the moments within atomic spheres, without their signs, to 0.03. Before it's relaxed, this state lies 6.8 meV per atom below the one without spin. Another pattern of the spins is too close in energy to rank, so the pattern is in doubt, and with it the bands near the Fermi level. DFT often gives a metal weak moments that the real one lacks, so this one's may not be real.", "The lowest ferrimagnetic state lies 0.3 meV per atom above this one, with the full k-points and before either is relaxed.", "The energy above the hull has no value, since the competing phases weren't searched for spins that no one atom holds, which could lower them too. The crystal's state without spin lies at least 45 meV per atom above the hull, by our list of measured and predicted phases in the same method, and perhaps much more."]}, "run_times": {"this_property": ["Our DFT code, r²SCAN+rVV10 single point with density of states, 2 runs (14 atoms, 9×9×9 k-mesh, 16×16×16 k-mesh for the density of states, spin-polarised): 6.5 to 18 min each on 16 vCPUs (Intel Xeon).", "Of these, the runs added for the analysis of the shells (methods run: r²SCAN+rVV10) used 1.7 vCPU-hours.", "Of these, the runs added for the analysis of the Fermi level (methods run: r²SCAN+rVV10) used 4.8 vCPU-hours.", "A calculation may also rest on runs that weren't added for it."]}}